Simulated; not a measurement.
{"formula": "V3Si", "space_group": "Pm-3n", "property": "phonon-limited electrical resistivity", "method": {"name": "An attempt at harmonic phonons and their coupling to the electrons by linear response in r²SCAN, without spin–orbit coupling, and then at the Boltzmann equation, whose result our own script scales to the converged plasma energy", "program": "dft", "known_error": "In our tests it gave 0.35 to 1.6 times the measured resistivities of 37 compounds, and typically 0.85 times."}, "notes": ["The DFT code relaxed the crystal again in r²SCAN, where its volume is the same. Linear response gave its harmonic phonons and their coupling to the electrons, on a mesh that stands for a supercell 14 Å wide. The electrons' smearing of 0.4 eV, with which the phonons were calculated, can hide a weak charge-density wave. For the sums over the Fermi surface, the phonons and their coupling were interpolated onto a much denser mesh."], "caution": "Some of these results are doubtful; see the notes after them.", "values": {"resistivity_300K_microohm_cm": null}, "structure": {"cell": {"a": 4.677}, "sites": [["V", "6c", 0.25, 0, 0.5], ["Si", "2a", 0, 0, 0]], "relaxed_in": "r²SCAN", "starting_structure": "a measured one from the Crystallography Open Database"}, "measured": ["The measured resistivity is about 70 μΩ cm, at room temperature (quoted by Sun et al., Proceedings of the National Academy of Sciences of the United States of America, 2024).", "A measured resistivity includes scattering by defects, and in a magnet by spins."], "ground_state": {"method": "r²SCAN", "program": "dft", "energy_above_hull_meV_per_atom": 0, "magnetic_order": "ferromagnetic", "kind_of_order_is_decided_in_this_method": false}, "notes_on_the_results": {"notes": ["No value is given. The ground state has moments, which a run in PBEsol didn't keep, and this calculation is of the crystal without them.", "Its electrons' mean free path would be only a few atomic spacings, where the Boltzmann equation fails. The run's numbers follow all the same. They may be far off.", "By the Boltzmann equation, phonons give a perfect crystal 148 μΩ cm at 300 K.", "Carriers, in r²SCAN: a plasma energy of 3.68 eV, 2.10 states per eV per atom at the Fermi level, and a root mean square speed of 0.18 × 10⁶ m/s. The density of states is averaged over much less than 0.1 eV, and a mean over that range differs from it.", "Scattering: λ = 2.06, and λ_tr = 1.96 with each collision counted by how much it turns the current. Half of λ_tr comes from phonons under 24.0 meV. The lifetime, by Drude's formula, is 2.45 fs.", "In μΩ cm, the resistivity is 1207 λ_tr over the square of the plasma energy in eV, times 0.92 for how fully 300 K excites the phonons, and times 0.91 for the rest: the current favours the states that scatter least, and the bands change within kT of the Fermi level. With only the temperature and the phonons' excitation changed, as in Ziman's formula, it rises by 0.385% per K at 300 K, and falls to 16 μΩ cm at 77 K, where that formula errs high. Half of the resistivity at 77 K comes from phonons under 21.5 meV.", "The mean free path, weighted by the current, is 0.652 nm. That is so short that a real crystal's resistivity would begin to saturate, below this value. A square wire 8 nm wide along an edge of the cubic cell would have 155 μΩ cm, if its walls scatter every electron diffusely. Wires in other directions may differ: in our two tests on cubic metals, they gave up to 7% more in NiAl, and about twice as much in ReO₃.", "By Drude's formula, the resistivity is scaled from the plasma energy on the Fermi surface's mesh to the converged one. The mean free path isn't scaled, and its change with the mesh isn't given. With an eighth of the points on the mesh for the Fermi surface, the resistivity comes out within 1%, and the wire's differs by 5%. The density of states on the mesh for the Fermi surface is 3% below the converged one, so λ is probably about as much too low. The figure that is given for the states at the Fermi level is the converged one, and not the mesh's. The phonons' own mesh wasn't refined. The phonons were calculated directly at none of the wavevectors that would double the primitive cell, so an instability there could be missed.", "Its λ is over 1.3, and one so large is often overstated. In our test, three compounds with one got about two to four times the λ that measurements give. The resistivity rises with λ. The Fermi level lies on a narrow peak, where the density of states is 62% above its mean over about 0.2 eV either way. The smeared phonons don't feel that peak, and scattering would wash it out, so λ may be too high. Spin fluctuations are left out, and if they are strong here they would add to the resistivity.", "The remaining notes are on the crystal's structure and ground state.", "The magnetic order is undecided, since the lowest states are too close to rank with confidence. DFT often gives a metal weak moments that the real one lacks, so this one's may not be real."]}, "run_times": {"this_property": ["r²SCAN single point, 2 runs (8 atoms): 4 s (5×5×5 k-mesh) and 7 s (864 k-points) on 4 vCPUs (AMD EPYC).", "r²SCAN relaxation (8 atoms, 500 k-points, 4 steps): 7 s on 4 vCPUs (AMD EPYC).", "r²SCAN DFPT electron–phonon coupling with its ground state, Boltzmann resistivity and Eliashberg equations (8 atoms, 6×6×6 k-mesh, 3×3×3 q-mesh, 18×18×18 fine k- and q-mesh): 30 min on 16 vCPUs (AMD EPYC).", "Together these used 8.1 vCPU-hours."]}}